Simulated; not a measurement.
{"formula": "BN", "space_group": "P6_3/mmc", "property": "point defect", "of": {"defect": "Ce on B's site"}, "method": {"name": "r²SCAN+rVV10 supercell at one k-point, searched from several starting structures in PBEsol, corrected for its size, and set against HSE06's band edges", "program": "VASP 6.6.1, with our DFT code for the band edges and the permittivity, and pydefect 0.10.1 for the correction", "known_error": "Levels of a 4f shell weren't checked against measurement, but in r²SCAN Eu's lay 1.1 and 2.9 eV nearer the valence band, in two crystals, than an empirical model of spectra puts them; formation energies were 0.5 eV off for Schottky and Frenkel pairs, nearly all in halides, and a like calculation of neutral oxygen vacancies was 0.8 eV off."}, "notes": ["Charges from +2 to −3 were calculated, in a supercell of 96 atoms whose images lie 9.9 Å apart. There, at one mean-value k-point, away from Γ, VASP relaxed 20 defect structures with PBEsol, and then, with r²SCAN+rVV10, the best at each charge that the defect held. A relaxation stops, often at its first step in the second functional, once it is predicted to gain under 4 meV more in the first or 8 meV in the second, and that gain is counted. One that runs out of steps may have up to 50 meV left. The size correction (after Kumagai and Oba) uses a static permittivity of 3.2 to 6.3 by axis.", "Each charge's spin was chosen at a k-point that splits degenerate levels, and in PBEsol unless another came close there, so a higher one may be the true one. Only the nearest neighbours are listed, so longer bonds may be left out.", "The remaining notes are on the crystal's structure and ground state.", "The gap in r²SCAN+rVV10 is typically 20 to 30% too narrow, by our tests."], "caution": "Some of these results are doubtful; see the notes after them.", "structure": {"cell": {"a": 2.501, "c": 6.526}, "sites": [["B", "2c", "1/3", "2/3", 0.25], ["N", "2d", "1/3", "2/3", 0.75]], "relaxed_in": "r²SCAN+rVV10", "starting_structure": "a measured one from the Crystallography Open Database"}, "values": {"stable_charges": null, "transition_levels": null, "formation_energy_with_fermi_level_at_valence_band_top_eV": null, "formation_energy_with_fermi_level_in_mid_gap_eV": null}, "ground_state": {"method": "r²SCAN+rVV10", "program": "our DFT code", "energy_above_hull_meV_per_atom": 0, "magnetic_order": "none"}, "notes_on_the_results": {"notes": ["The band edges are HSE06's, by our DFT code, 5.5 eV apart. Aligned by the mean electrostatic potential, HSE06's valence-band top lies 0.54 eV below r²SCAN+rVV10's, and its conduction-band bottom 0.23 eV above r²SCAN+rVV10's, whose gap is 4.76 eV with the supercell's settings. Unless it is said below, a deep level stays put while those edges move, so its depth changes by that edge's shift.", "The defect's levels aren't settled, since at a charge of −1 and −3 the whole cell rearranged. Started from the same rearrangement, the perfect supercell gains nothing that matters in PBEsol, so the rearrangement is the defect's own, and reaches too far for this cell.", "The study goes on without counting those runs of the defect, so none of the numbers below is settled. As the Fermi level rises through the gap, the defect's charge goes from +1 to 0, then −1. (+1/0) lies 2.48 eV above the valence-band top and 3.04 eV below the conduction-band bottom. (0/−1) lies 4.70 eV above the valence-band top and 0.82 eV below the conduction-band bottom.", "At a charge of +1, it has 3 N at 2.11 Å, where B had 3 N at 1.44 Å, and lies 1.1 Å off the site. At a charge of 0, with one unpaired electron and 93% of the atoms' spin on one Ce, it has 3 N at 2.19 Å, where B had 3 N at 1.44 Å, and lies 1.1 Å off the site. At a charge of −1, with two unpaired electrons and 70% of the atoms' spin on one Ce, it has 4 N at 2.22 to 2.62 Å, where B had 3 N at 1.44 Å, and lies 1.2 Å off the site.", "Formation energy, not settled: 4.60 eV with the Fermi level in mid-gap (2.12 eV at the valence-band top and 3.78 eV at the conduction-band bottom), under the conditions of growth that favour the defect most, with chemical potentials, counted from the elements at 0 K, of −1.65 eV for Ce and −0.91 eV for B, in equilibrium with solid Ce₃B₂N₄ from the Materials Project and solid Ce₁₅B₈N₂₅ from the Materials Project.", "At a charge of +1 the defect can capture an electron from the conduction-band bottom, which frees 3.04 eV. Its luminescence isn't settled, since its levels aren't, so these numbers are only for information. The atoms then move, by 1.1 amu^½ Å in mass-weighted distance, and give 0.44 eV to phonons, so the emission peaks at 2.60 eV. Of that relaxation, 0.13 eV is the correction for the cell's size, mostly for the ions' polarisation beyond it. The motion and its forces are only those within the cell. By the forces that set off that motion, the phonons' mean energy is 111 meV, and so the Huang–Rhys factor is 4.0. That makes the band 0.52 eV wide at half its height in the cold, and 0.53 eV at 300 K. The two states' parabolas cross 3.8 eV up, which is the classical barrier to capture without light. Any error in HSE06's gap passes into these energies.", "At a charge of −1 and −3 at least one starting structure didn't settle, or rearranged the whole cell, and is left out. Where Ce has a partly filled d or f shell, its levels are less sure, since r²SCAN misplaces such a shell. Spin–orbit coupling is left out, though it is strong in the f shell of Ce.", "These further numbers aren't settled. States at a charge of −1 and −3 aren't counted, since the whole cell rearranged. If they are counted, then by r²SCAN+rVV10's own states, at +2, +1, 0, −1, −2 and −3, (−1/−3) lies 0.26 eV below the conduction-band bottom, and the uncounted state at a charge of −1 misses being stable by 0.22 eV.", "No functional gave this defect settled charges or levels, so there are none to compare. The defect wasn't calculated in DD-RSH-CAM.", "Across a series of dopants on B's site in this crystal, r²SCAN+rVV10, HSE06 and DD-RSH-CAM mostly agree on the trend of the levels that all three give as values. Among 12 dopants, 66 pairs of those levels have the same charges and lie at least 5% of the gap apart in some functional, and all three put 54 of these pairs in the same order. That leaves out any level that one of them doesn't settle, on which they may agree less. On whether a dopant can turn positive, negative, both or neither anywhere in the gap, they agree for 9 of the 9 whose stable charges all three give."]}, "run_times": {"this_property": ["Our DFT code, r²SCAN single point, 2 runs (4 atoms): 3 s (324 k-points) and 7 s (1,350 k-points) on 4 vCPUs.", "Our DFT code, r²SCAN single point with band energies, 4 runs (4 atoms): from 2 s (720 k-points, bands at 4 k-points) to 4 s (324 k-points, bands at 140 k-points) on 4 vCPUs, summing to 12 s.", "Our DFT code, HSE06 single point with band energies (4 atoms, 192 k-points, bands at 6 k-points): 12 s on 16 vCPUs (AMD EPYC).", "Our DFT code, r²SCAN DFPT Γ-point phonons, permittivity and Born charges with their ground state (4 atoms, 324 k-points, further k-points of its own for the field's response): 8 s on 4 vCPUs (Intel Xeon 6975P-C).", "pydefect, finite-size charge corrections, 27 runs: 2 to 3 s each on 4 vCPUs, summing to 75 s.", "Its runs, timed or not, include those on the perfect crystal, and any on an element, but not those behind its hull of competing phases."]}}